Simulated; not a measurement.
{"formula": "Cs2HgSe2", "space_group": "Pbam", "property": "lattice thermal conductivity", "of": {"temperature_K": 300}, "method": {"name": "the phonons' Boltzmann equation with three-phonon, four-phonon and isotope scattering, and wave-like tunnelling between branches, on forces from r²SCAN+rVV10", "program": "The DFT code, phono3py 4.13 and FourPhonon 1.3, with our own scripts for the force constants", "known_error": "In our test of r²SCAN near 300 K on 7 crystals with such strongly damped phonons, it was typically a factor of 1.4 from the measured value, and mostly too low."}, "notes": ["The conductivity is a mean over directions, for the perfect lattice as it is at 0 K, whether or not that survives to this temperature.", "The force constants were fitted to the forces in 128 randomly displaced supercells, with Born charges found by perturbation theory with r²SCAN.", "The strongest bonds set the cubic forces' share, which says little of a loosely held atom.", "The carriers' medians are weighted by the heat that each mode carries, and that of the free path needn't be the product of the other two. These medians follow whichever modes still carry the heat, so more scattering can raise them.", "Branches are counted from the lowest at each wavevector.", "The phonons' mesh has 945 wavevectors, and a listed mode's share of the heat is that of all its equivalent wavevectors together. The modes nearest Γ also stand for the longer waves that the mesh misses, so their shares, and those of the lowest frequencies, depend on the mesh.", "Tunnelling between branches is in the conductivity, and is left out of the shares of the heat and of the medians.", "Wavevectors q are in the reciprocal axes of the conventional cell.", "The values leave out spin–orbit coupling.", "The remaining notes are on the crystal's structure and ground state.", "The gap in r²SCAN+rVV10 is typically 20 to 30% too narrow, by our tests."], "caution": "Some of these results are doubtful; see the notes after them.", "values": {"conductivity_W_per_m_K": 0.5, "conductivity_by_axis_W_per_m_K": {"a": 0.51, "b": 0.47, "c": 0.54}, "isotopically_pure_conductivity_W_per_m_K": 0.51, "conductivity_in_100_nm_grains_W_per_m_K": 0.43, "conductivity_by_axis_within_one_100_nm_grain_W_per_m_K": {"a": 0.43, "b": 0.4, "c": 0.44}, "frequency_below_which_heat_is_carried_in_100_nm_grains_cm-1": {"50%": 25, "90%": 61}, "percent_of_heat_by_the_lowest_three_branches_in_100_nm_grains": 56, "lattice_thermal_diffusivity_mm2_per_s": 0.49, "isochoric_heat_capacity_MJ_per_m3_K": 1.02, "heat_carriers": {"median_free_path_nm": 8.9, "median_speed_km_per_s": 1.0, "median_lifetime_ps": 8.5, "percent_of_heat_capacity_that_carries_half_the_heat": 2.0}, "frequency_below_which_heat_is_carried_cm-1": {"50%": 21, "90%": 57}, "percent_of_heat_by_frequency_cm-1": {"0 to 10": 17, "10 to 20": 30, "20 to 30": 24, "30 to 40": 11, "40 to 50": 6, "50 to 60": 4, "60 to 70": 4, "70 to 80": 1, "over 80": 4}, "percent_of_heat_by_branch": {"1": 22, "2": 18, "3": 22, "4": 9, "5": 5, "6": 3, "7 to 30": 20}, "modes_that_carry_the_most_heat": [{"branch": 3, "at": "q = (0, 0, 1/15)", "equivalent_wavevectors": 2, "frequency_cm-1": 10, "speed_km_per_s": 2.1, "lifetime_ps": 76, "percent_of_heat": 3.5}, {"branch": 2, "at": "q = (0, 1/7, 1/15)", "equivalent_wavevectors": 4, "frequency_cm-1": 7, "speed_km_per_s": 1.0, "lifetime_ps": 180, "percent_of_heat": 3.2}, {"branch": 1, "at": "q = (1/9, 0, 1/15)", "equivalent_wavevectors": 4, "frequency_cm-1": 8, "speed_km_per_s": 1.2, "lifetime_ps": 97, "percent_of_heat": 2.2}, {"branch": 3, "at": "q = (1/9, 0, 0)", "equivalent_wavevectors": 2, "frequency_cm-1": 10, "speed_km_per_s": 2.2, "lifetime_ps": 48, "percent_of_heat": 2.1}, {"branch": 3, "at": "q = (0, 1/7, 0)", "equivalent_wavevectors": 2, "frequency_cm-1": 9, "speed_km_per_s": 2.0, "lifetime_ps": 55, "percent_of_heat": 2.0}, {"branch": 3, "at": "q = (1/9, 1/7, 0)", "equivalent_wavevectors": 4, "frequency_cm-1": 14, "speed_km_per_s": 2.0, "lifetime_ps": 29, "percent_of_heat": 1.9}, {"branch": 3, "at": "q = (1/9, 1/7, 1/15)", "equivalent_wavevectors": 8, "frequency_cm-1": 18, "speed_km_per_s": 2.1, "lifetime_ps": 11, "percent_of_heat": 1.4}, {"branch": 1, "at": "q = (1/9, 1/7, 1/15)", "equivalent_wavevectors": 8, "frequency_cm-1": 8, "speed_km_per_s": 1.1, "lifetime_ps": 35, "percent_of_heat": 1.2}], "heat_capacity_weighted_anharmonic_linewidth_percent_of_frequency": 4.6, "cubic_forces_at_classical_thermal_displacements_percent_of_harmonic": 27, "four_phonon_percent_of_heat_carrying_phonons_scattering": 12, "tunnelling_percent_of_conductivity": 16}, "structure": {"cell": {"a": 8.221, "b": 10.265, "c": 4.734}, "sites": [["Cs", "4g", 0.1057, 0.3314, 0], ["Hg", "2b", 0, 0, 0.5], ["Se", "4h", 0.2282, 0.5933, 0.5]], "relaxed_in": "r²SCAN+rVV10", "starting_structure": "a measured one from the Crystallography Open Database"}, "ground_state": {"method": "r²SCAN+rVV10", "program": "dft", "energy_above_hull_meV_per_atom": 0, "magnetic_order": "none"}, "notes_on_the_results": {"notes": ["The conductivity would be 13% higher without four-phonon scattering, and 1% lower in the relaxation-time approximation.", "Our own correction for the longest sound waves, which phono3py's mesh samples poorly, gives 9% of the conductivity.", "The grains' walls are taken to scatter every phonon. The conductivity in grains includes 0.08 W/(m K) of tunnelling, which was calculated again with the walls' scattering added to the modes' widths. The values by axis within one grain include tunnelling.", "Tunnelling isn't calculated again for the mean values without four-phonon scattering and with one isotope of each element, but is held at 0.08 W/(m K).", "By the fitted force constants, the lowest optical mode at Γ is 27 cm⁻¹, moving the atoms mostly along a, with 53% of its kinetic energy on Hg, 31% on Se and 17% on Cs; and the lowest mode of the waves that double the cell, at q = (0, 1/2, 0), is 16 cm⁻¹, moving the atoms mostly along a, with 39% of its kinetic energy on Hg, 33% on Cs and 28% on Se. Under 40 cm⁻¹ the fit can be off by tens of cm⁻¹, and can hide a weak instability. A mode can be low because its atoms are heavy, so these shares needn't show which atom is held most loosely.", "At 300 K its phonons are strongly damped. Heat then also shifts their frequencies, which is left out, and can change the value by a third or more.", "A separate calculation of its harmonic spectrum, by frozen waves, found no imaginary mode at its own wavevectors."]}, "run_times": {"this_property": ["Drawing of randomly displaced supercells: 1 s on 4 vCPUs (Intel Xeon).", "r²SCAN+rVV10 single point, 132 runs: from 8 s (30 atoms, 2×2×2 k-mesh) to 33 s (50 atoms, 8 k-points) on 16 vCPUs (AMD EPYC), summing to 34 min.", "r²SCAN DFPT permittivity and Born charges with their ground state (10 atoms, 40 k-points, further k-points of its own for the field's response): 29 s on 16 vCPUs (Intel Xeon).", "phono3py and FourPhonon, phonon Boltzmann transport with three-phonon scattering and randomly sampled four-phonon processes, after a fit of force constants to given forces (10 atoms, 945 three-phonon q-points): 3.4 min on 16 vCPUs (AMD EPYC).", "Together these used 10 vCPU-hours."]}}